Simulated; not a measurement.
{"material": "amorphous SiO₂/largely crystalline HfO₂ with an oxide layer of 75% Sm and 25% Ti", "family": "dipole layers between amorphous silica and largely crystalline hafnia", "design": {"dopant": "Ti", "codopant": "Sm", "share": 75}, "added_cations_1e14_per_cm2": {"Sm": 5.44, "Ti": 1.81}, "method": "Learned potentials made this structure. NEP89 quenched the two films, and PET-MAD relaxed them, and then, with every mass set to 25 u, melted the middle of the stack at 5000 K, held it at 3200 K for 4.5 ps, cooled it to 1400 K in 9 ps and then to 100 K, and relaxed it. r²SCAN in our DFT code at 500 eV (PAW, Γ point, dipole correction) then relaxed it for up to 12 steps, towards 0.12 eV/Å. Atoms tagged 0 stayed where the potentials put them, and those tagged 2 moved as one body. The undoped stacks' and crystalline oxides' values were calculated beforehand in our DFT code, with the same PAW files. A threshold shift is the vacuum step of a blank, which is the same stack with a layer of HfO₂, less this stack's. The learned potential is poor for open 4f shells, so it melted Y in place of Sm, and only the DFT relaxation tells the two apart. There Sm is trivalent, with its 4f electrons held in the core, so their levels are left out of the gap.", "check_against_measurements": "This method missed its check: for six elements, differences between mean shifts were 0.32 V off, where 0.25 was allowed and predicting no change gives 0.44. That supports a large change's direction, and not its size. The other quantities are unchecked. No measured shift was compared for Sm. Measured with Ti alone, in other stacks: about +0.25 V for 1 nm of its oxide (Maeng et al., Applied Physics Letters 96, 082905, 2010).", "limits": "There is no silicon channel, gate metal or fixed charge, and the layer was put at the interface by hand. The potentials have no explicit long-range electrostatics. PET-MAD's energies favour large dipoles more than r²SCAN's do, so it probably exaggerates differences between layers. The slab's free faces can set its gap. The melt's height is fixed by an assumed volume for each oxide, which the added thickness mostly repeats.", "note": "This is one small glass. Its step scatters from glass to glass by 0.6 to 1.2 V, depending on the layer, so only the mean of many is a prediction. A state's shares are as our DFT code divides it among the atoms, and another division would give other shares.", "caution": "Some of these results are doubtful; see the notes after them.", "zero_of_the_shifts": "The blank only adds HfO₂ to HfO₂, which should shift nothing, yet its vacuum step lies 0.26 ± 0.05 V from that of the stack with no layer, for an unknown cause. So the zero of these shifts is unsure by about that much, and those from the blank were mostly more negative than the measured ones.", "threshold_shift_of_all_cells_V": {"mean": -0.375, "standard_error": 0.073, "cells": 128, "mean_from_the_stack_with_no_layer": -0.11}, "r2SCAN": {"vacuum_step_hafnia_less_silica_eV": 0.104, "slab_gap_eV": 3.029, "highest_filled_state_shares": {"O": 0.94, "Si": 0.0, "Hf": 0.02, "Sm": 0.03, "Ti": 0.0}, "lowest_empty_state_shares": {"O": 0.19, "Si": 0.0, "Hf": 0.03, "Sm": 0.0, "Ti": 0.78}, "threshold_shift_V": -0.988, "largest_force_left_eV_per_angstrom": 0.116, "dopants": {"Sm": {"effective_coordination_number": 5.4, "oxygen_bond_angstrom": 2.322, "share_of_its_oxygens_on_Si": 0.41, "share_of_its_oxygens_on_Hf": 0.66}, "Ti": {"effective_coordination_number": 5.3, "oxygen_bond_angstrom": 1.966, "share_of_its_oxygens_on_Si": 0.08, "share_of_its_oxygens_on_Hf": 0.92}}, "Si_O_Si_bridges": 42, "oxygens_on_one_Si": 11, "O_O_bonds": 0}, "structure_from_the_learned_potentials": {"cell_angstrom": [10.5, 10.5, 29.0], "elements": "O Si O O O O Si O O O Si O O Si O O Si Si Si O O Si O O O Si Si O Si O O O Si O O Si Si O O Si O Si O Si O O O O Si Si O O Si O O Si O O Si O O O O O O O Si O O O Si O O O Hf O O O O O Hf O O Hf O O Hf O O O Hf O O O Hf O O O Hf O Hf O O O O O O O O O O O Hf O O Hf Hf Hf O O Hf O O Hf Hf Hf Hf Hf Hf Hf O O O Hf Hf Hf O O O O O O Hf O O O O O O O O O O O Sm Sm Sm O Sm Sm O Sm O Ti Ti", "tags": "010010001011001101110100101100110100100110001000000100100001011101101111112212221112112212212112212111222112122222112122222121222111111121111212111111111111111111111", "positions_angstrom": [[7.891, 5.193, 6.334], [9.263, 1.739, 10.396], [6.822, 0.282, 8.064], [1.609, 0.13, 8.014], [1.814, 1.49, 10.295], [0.536, 1.276, 5.893], [8.693, 3.921, 6.998], [8.406, 7.182, 8.035], [5.402, 9.206, 12.604], [0.491, 7.145, 7.928], [8.778, 4.609, 10.111], [7.785, 1.941, 9.843], [2.058, 3.404, 5.384], [9.74, 7.282, 8.974], [9.754, 5.971, 10.122], [7.27, 9.15, 9.855], [4.563, 2.6, 8.273], [6.607, 8.014, 12.738], [5.846, 5.405, 11.188], [7.318, 4.832, 10.682], [5.439, 8.671, 7.767], [2.583, 6.886, 14.181], [3.94, 5.146, 5.245], [1.858, 6.798, 5.655], [4.134, 6.635, 14.676], [4.308, 0.776, 5.944], [0.574, 4.806, 14.914], [8.06, 8.665, 12.221], [6.03, 9.64, 8.918], [7.02, 7.79, 5.861], [6.426, 0.916, 12.136], [3.848, 0.911, 11.88], [7.302, 1.797, 8.33], [9.734, 8.549, 9.976], [4.41, 7.724, 5.5], [0.564, 7.515, 6.331], [8.554, 9.339, 10.841], [9.622, 7.086, 5.703], [4.414, 2.258, 5.195], [3.114, 2.116, 11.064], [10.288, 5.216, 13.555], [1.221, 1.483, 8.817], [6.127, 2.892, 8.37], [3.434, 6.524, 5.981], [5.145, 4.528, 12.283], [3.928, 3.719, 7.318], [5.436, 10.142, 5.587], [4.317, 1.161, 7.536], [8.194, 6.815, 6.455], [3.628, 3.622, 5.729], [8.135, 2.38, 7.046], [4.634, 6.286, 17.997], [0.884, 2.815, 6.313], [3.536, 6.479, 7.591], [10.127, 1.481, 9.061], [1.424, 10.497, 6.393], [8.848, 4.271, 8.559], [2.868, 0.084, 5.656], [5.616, 8.594, 6.15], [9.616, 3.346, 10.903], [0.703, 9.109, 6.074], [10.05, 4.784, 16.22], [2.561, 3.282, 12.017], [4.957, 10.129, 10.008], [10.112, 3.799, 6.225], [3.978, 2.662, 9.767], [3.55, 5.729, 9.02], [1.507, 2.741, 7.83], [2.228, 5.421, 9.755], [1.381, 3.407, 14.674], [5.226, 0.043, 11.582], [4.96, 5.594, 9.727], [10.104, 1.04, 20.189], [1.163, 8.93, 18.04], [10.107, 0.767, 22.275], [8.36, 10.151, 21.988], [6.739, 6.97, 16.991], [6.608, 9.829, 23.8], [8.358, 7.427, 21.796], [8.355, 2.178, 21.789], [10.023, 10.227, 18.478], [5.136, 9.11, 18.484], [8.279, 9.035, 18.373], [4.857, 8.682, 23.377], [10.065, 7.83, 15.818], [10.148, 8.725, 19.984], [1.356, 8.683, 23.381], [1.356, 4.905, 21.991], [3.222, 8.336, 16.824], [4.856, 10.152, 21.986], [8.356, 3.429, 23.375], [3.019, 3.51, 19.774], [8.357, 4.902, 21.989], [1.749, 5.92, 15.238], [5.047, 7.711, 16.157], [3.108, 2.136, 23.744], [3.111, 7.388, 23.753], [6.554, 1.269, 20.064], [6.607, 6.016, 22.28], [6.609, 6.644, 19.969], [8.366, 2.396, 19.681], [6.658, 4.437, 16.456], [4.854, 4.904, 21.989], [6.604, 7.388, 23.748], [6.606, 2.137, 23.742], [3.182, 0.965, 20.142], [10.095, 3.591, 19.529], [4.853, 7.429, 21.793], [8.579, 1.207, 18.132], [4.854, 2.178, 21.789], [10.103, 2.135, 23.748], [1.356, 10.153, 21.988], [3.106, 0.767, 22.274], [1.353, 7.431, 21.798], [1.389, 0.943, 18.349], [8.546, 7.43, 19.578], [8.358, 8.681, 23.379], [1.172, 8.939, 15.96], [3.105, 9.829, 23.801], [1.353, 2.18, 21.791], [4.855, 3.429, 23.375], [10.108, 9.828, 23.804], [10.104, 7.386, 23.757], [3.192, 10.031, 18.061], [10.106, 6.019, 22.282], [1.346, 7.586, 19.657], [1.355, 3.431, 23.377], [6.608, 0.766, 22.273], [3.105, 6.019, 22.281], [5.343, 2.881, 16.521], [1.365, 6.075, 18.194], [3.096, 6.219, 20.135], [3.634, 4.067, 16.358], [4.668, 7.528, 19.651], [4.707, 2.227, 19.707], [3.108, 4.795, 18.163], [6.606, 4.577, 23.802], [5.08, 3.846, 18.461], [4.656, 1.269, 17.873], [10.17, 6.19, 20.115], [6.846, 7.463, 14.218], [10.106, 4.576, 23.805], [1.314, 2.389, 19.669], [3.105, 4.577, 23.804], [5.725, 9.527, 15.792], [9.212, 0.324, 11.199], [4.695, 2.406, 14.65], [2.038, 8.377, 14.199], [2.506, 6.029, 12.795], [6.747, 1.51, 16.054], [7.421, 4.012, 19.15], [1.344, 3.562, 17.831], [2.576, 0.19, 16.182], [6.142, 6.931, 11.627], [5.891, 0.646, 14.303], [1.237, 1.816, 16.261], [8.469, 6.539, 15.663], [8.744, 6.016, 18.051], [6.709, 10.46, 17.63], [1.069, 4.941, 11.708], [3.006, 8.755, 19.778], [3.673, 4.191, 13.925], [10.413, 0.037, 16.362], [10.366, 4.987, 18.229], [6.55, 5.276, 18.05]]}, "structure_after_r2SCAN": {"cell_angstrom": [10.5, 10.5, 29.0], "elements": "O Si O O O O Si O O O Si O O Si O O Si Si Si O O Si O O O Si Si O Si O O O Si O O Si Si O O Si O Si O Si O O O O Si Si O O Si O O Si O O Si O O O O O O O Si O O O Si O O O Hf O O O O O Hf O O Hf O O Hf O O O Hf O O O Hf O O O Hf O Hf O O O O O O O O O O O Hf O O Hf Hf Hf O O Hf O O Hf Hf Hf Hf Hf Hf Hf O O O Hf Hf Hf O O O O O O Hf O O O O O O O O O O O Sm Sm Sm O Sm Sm O Sm O Ti Ti", "tags": "010010001011001101110100101100110100100110001000000100100001011101101111112212221112112212212112212111222112122222112122222121222111111121111212111111111111111111111", "positions_angstrom": [[7.891, 5.193, 6.334], [9.277, 1.773, 10.382], [6.822, 0.282, 8.064], [1.609, 0.13, 8.014], [1.812, 1.547, 10.296], [0.536, 1.276, 5.893], [8.693, 3.921, 6.998], [8.406, 7.182, 8.035], [5.387, 9.3, 12.49], [0.491, 7.145, 7.928], [8.826, 4.632, 10.095], [7.812, 1.983, 9.818], [2.058, 3.404, 5.384], [9.74, 7.282, 8.974], [9.794, 5.989, 10.095], [7.27, 9.18, 9.857], [4.563, 2.6, 8.273], [6.59, 8.156, 12.652], [5.922, 5.528, 11.083], [7.38, 4.939, 10.623], [5.439, 8.671, 7.767], [2.736, 7.436, 13.839], [3.94, 5.146, 5.245], [1.858, 6.798, 5.655], [4.271, 7.146, 14.332], [4.308, 0.776, 5.944], [0.722, 5.455, 14.772], [8.084, 8.741, 12.204], [6.03, 9.64, 8.918], [7.02, 7.79, 5.861], [6.42, 1.003, 11.871], [3.843, 0.974, 11.87], [7.302, 1.797, 8.33], [9.727, 8.574, 9.944], [4.41, 7.724, 5.5], [0.564, 7.515, 6.331], [8.575, 9.388, 10.817], [9.622, 7.086, 5.703], [4.414, 2.258, 5.195], [3.115, 2.193, 11.059], [10.225, 5.872, 13.561], [1.221, 1.483, 8.817], [6.127, 2.892, 8.37], [3.434, 6.524, 5.981], [5.27, 4.612, 12.158], [3.928, 3.719, 7.318], [5.436, 10.142, 5.587], [4.317, 1.161, 7.536], [8.194, 6.815, 6.455], [3.628, 3.622, 5.729], [8.135, 2.38, 7.046], [4.938, 6.88, 17.732], [0.884, 2.815, 6.313], [3.536, 6.479, 7.591], [10.128, 1.498, 9.041], [1.424, 10.497, 6.393], [8.848, 4.271, 8.559], [2.868, 0.084, 5.656], [5.616, 8.594, 6.15], [9.617, 3.367, 10.91], [0.703, 9.109, 6.074], [10.367, 5.265, 16.137], [2.644, 3.398, 11.973], [4.889, 10.125, 9.932], [10.112, 3.799, 6.225], [3.99, 2.678, 9.756], [3.568, 5.75, 9.018], [1.507, 2.741, 7.83], [2.253, 5.394, 9.729], [1.489, 4.109, 14.241], [5.189, 0.098, 11.476], [5.015, 5.688, 9.657], [10.485, 1.593, 19.913], [1.503, 9.461, 17.736], [10.476, 1.355, 22.01], [8.728, 10.739, 21.724], [7.056, 7.57, 16.852], [6.976, 10.417, 23.535], [8.727, 8.015, 21.532], [8.724, 2.766, 21.524], [10.407, 10.79, 18.219], [5.455, 9.726, 18.292], [8.672, 9.603, 18.131], [5.225, 9.27, 23.113], [10.34, 8.415, 15.551], [10.524, 9.297, 19.728], [1.725, 9.271, 23.116], [1.724, 5.493, 21.726], [3.565, 8.884, 16.497], [5.225, 10.74, 21.721], [8.725, 4.016, 23.11], [3.387, 4.075, 19.59], [8.726, 5.49, 21.724], [1.922, 6.546, 14.99], [5.336, 8.117, 15.865], [3.476, 2.724, 23.48], [3.48, 7.975, 23.488], [6.927, 1.84, 19.771], [6.975, 6.604, 22.015], [6.956, 7.193, 19.716], [8.743, 2.946, 19.414], [6.923, 5.056, 16.195], [5.223, 5.492, 21.725], [6.972, 7.976, 23.483], [6.974, 2.724, 23.478], [3.531, 1.554, 19.89], [10.468, 4.148, 19.371], [5.222, 8.017, 21.528], [9.009, 1.805, 17.831], [5.223, 2.766, 21.524], [10.472, 2.723, 23.483], [1.725, 10.741, 21.723], [3.475, 1.355, 22.009], [1.722, 8.019, 21.534], [1.788, 1.469, 18.071], [8.893, 8.013, 19.327], [8.727, 9.269, 23.114], [1.466, 9.482, 15.668], [3.474, 10.417, 23.536], [1.722, 2.768, 21.526], [5.224, 4.016, 23.11], [10.477, 10.416, 23.539], [10.473, 7.974, 23.492], [3.537, 10.567, 17.752], [10.475, 6.606, 22.018], [1.695, 8.164, 19.393], [1.724, 4.019, 23.112], [6.977, 1.353, 22.008], [3.474, 6.607, 22.017], [5.621, 3.467, 16.31], [1.696, 6.634, 17.96], [3.461, 6.794, 19.868], [3.908, 4.698, 16.19], [5.024, 8.121, 19.394], [5.064, 2.794, 19.46], [3.43, 5.39, 18.029], [6.974, 5.165, 23.538], [5.434, 4.444, 18.255], [4.967, 1.872, 17.608], [10.522, 6.758, 19.854], [6.811, 7.671, 14.154], [10.474, 5.164, 23.54], [1.707, 2.914, 19.421], [3.473, 5.165, 23.54], [6.039, 9.945, 15.564], [9.245, 0.362, 11.182], [4.671, 2.865, 14.613], [2.243, 8.941, 13.839], [2.552, 6.5, 12.508], [6.968, 2.109, 15.694], [7.823, 4.54, 18.823], [1.71, 4.117, 17.664], [2.954, 0.726, 15.857], [6.188, 7.048, 11.542], [5.813, 1.087, 14.102], [1.597, 2.416, 15.962], [8.742, 7.013, 15.42], [9.072, 6.594, 17.841], [7.082, 11.016, 17.351], [1.085, 5.057, 11.779], [3.334, 9.323, 19.49], [3.802, 4.746, 13.836], [10.767, 0.604, 16.068], [10.688, 5.543, 18.114], [6.889, 5.857, 17.831]]}, "notes_on_the_results": {"known_limit": "Where our DFT code holds a lanthanide's 4f shell in the core, it uses pslibrary's PAW files with an added f projector. That projector was set by agreement with VASP, so a repeat in VASP isn't wholly independent. "}, "run_times": ["melt and quench of 2 cells with the learned potential PET-MAD, 64 runs (165 atoms): 2,816 to 5,030 s each on 4 vCPUs (AMD EPYC, Intel Xeon).", "r²SCAN relaxation in our DFT code, 128 runs (165 atoms): 167 to 1,316 s each on 16 vCPUs (AMD EPYC, Intel Xeon).", "HSE06 single point in our DFT code, 4 runs (165 atoms): 504 to 948 s each on 16 vCPUs (AMD EPYC, Intel Xeon)."]}